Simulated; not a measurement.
{"formula": "Ca3AgSn2", "space_group": "Pnma", "property": "electric field gradients and quadrupole couplings", "method": {"name": "r²SCAN", "program": "dft", "known_error": "In our tests on 74 crystals, 83 quadrupole couplings of various elements lay typically 10% from the measured ones, and within 25% four times in five, though small ones can be far off."}, "notes": ["The gradients are for atoms at rest. Vzz is the tensor's principal value of largest size. A coupling is the size of eQVzz/h, for the isotope's tabulated quadrupole moment Q (Stone, IAEA, INDC(NDS)-0833, 2021). A site's number counts its element's sites in the structure's order.", "Spin–orbit coupling is left out, which can move the gradients at and beside Sn. In our tests it moved some heavy elements' by next to nothing, and Bi's in Bi₂Se₃ by over half."], "caution": "Some of these results are doubtful; see the notes after them.", "values": {"sites": {"Ca1": {"Vzz_1e21_V_per_m2": 0.71, "asymmetry": 0.66, "Vzz_axis": "at 30° to its shortest bond (to Ag)", "isotope": "43Ca", "quadrupole_coupling_size_MHz": 0.702, "highest_NQR_line_MHz": 0.144}, "Ca2": {"Vzz_1e21_V_per_m2": -1.33, "asymmetry": 0.4, "Vzz_axis": "towards a neighbouring Sn", "isotope": "43Ca", "quadrupole_coupling_size_MHz": 1.31, "highest_NQR_line_MHz": 0.276}, "Ca3": {"Vzz_1e21_V_per_m2": 2.77, "asymmetry": 0.01, "Vzz_axis": "at 50° to its shortest bond (to Ag)", "isotope": "43Ca", "quadrupole_coupling_size_MHz": 2.73, "highest_NQR_line_MHz": 0.586}, "Ag": {"Vzz_1e21_V_per_m2": 10.4, "asymmetry": 0.09}, "Sn1": {"Vzz_1e21_V_per_m2": 11.0, "asymmetry": 0.93}, "Sn2": {"Vzz_1e21_V_per_m2": 18.7, "asymmetry": 0.34}}}, "structure": {"cell": {"a": 12.622, "b": 4.833, "c": 11.202}, "sites": [["Ca", "4c", 0.0471, 0.25, 0.1264], ["Ca", "4c", 0.2224, 0.25, 0.8143], ["Ca", "4c", 0.3611, 0.25, 0.0812], ["Ag", "4c", 0.1108, 0.25, 0.4026], ["Sn", "4c", 0.3123, 0.25, 0.5138], ["Sn", "4c", 0.4881, 0.25, 0.8252]], "relaxed_in": "r²SCAN", "starting_structure": "a calculated one from the Alexandria database"}, "ground_state": {"method": "r²SCAN", "program": "dft", "energy_above_hull_meV_per_atom": 38, "magnetic_order": "none"}, "notes_on_the_results": {"notes": ["At Ag, Sn1 and Sn2, a coarser mesh of k-points may change the gradient by up to a quarter, or by 0.04 × 10²¹ V/m² where it is small.", "Where the asymmetry is near 1, Vzz's sign and axis say little."]}, "run_times": {"this_property": ["r²SCAN single point with electric field gradients, 2 runs (24 atoms): 43 s (120 k-points) and 82 s (288 k-points) on 16 vCPUs (Intel Xeon)."]}}